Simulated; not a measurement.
{"formula": "Ba3AlN3", "space_group": "P2_1/c", "property": "elastic stiffness", "method": {"name": "r²SCAN, from the stresses under strains of about 1% with the atoms relaxed, at 0 K", "program": "dft", "known_error": "In our tests of r²SCAN on semiconductors and insulators without moments, the bulk modulus was typically 6% from the measured one (167 crystals), and the shear modulus 4%, mostly too high (57)."}, "notes": ["The constants are the independent ones, in Voigt's notation, with x along a and y in the plane of a and b.", "The first three moduli are a polycrystal's, as Hill's means of Reuss's and Voigt's bounds, and they give the sound speeds and the Debye temperature. The hydrostatic bulk modulus is a single crystal's, in the limit of zero pressure. The minimum conductivity is Cahill's estimate of what vibrations alone would carry in the same solid fully disordered, at high temperature, and isn't the crystal's.", "An elastically stable crystal can still have unstable vibrations.", "The remaining notes are on the crystal's structure and ground state.", "The gap in r²SCAN is typically 20 to 30% too narrow, by our tests."], "caution": "The crystal's structure or ground state is in some doubt; see the notes after the results.", "structure": {"cell": {"a": 7.757, "b": 6.687, "c": 10.675, "beta": 95.62}, "sites": [["Ba", "4e", 0.0371, 0.1402, 0.1577], ["Ba", "4e", 0.3438, 0.1808, 0.9387], ["Ba", "4e", 0.3694, 0.679, 0.7948], ["Al", "4e", 0.1467, 0.5828, 0.0656], ["N", "4e", 0.1025, 0.0507, 0.4052], ["N", "4e", 0.238, 0.6502, 0.5461], ["N", "4e", 0.2902, 0.054, 0.6976]], "relaxed_in": "r²SCAN", "starting_structure": "a calculated one from the Alexandria database"}, "values": {"bulk_modulus_GPa": 63.6, "shear_modulus_GPa": 24.9, "young_modulus_GPa": 66.1, "poisson_ratio": 0.33, "elastically_stable": true, "elastic_constants_GPa": {"C11": 82.5, "C12": 48.5, "C13": 55.0, "C22": 85.4, "C23": 44.4, "C33": 124, "C44": 40.0, "C55": 31.7, "C66": 15.1, "C15": 9.0, "C25": 1.1, "C35": 12.9, "C46": 1.9}, "density_g_per_cm3": 5.8, "hydrostatic_bulk_modulus_GPa": 61.9, "bulk_modulus_bounds_GPa": [61.9, 65.3], "shear_modulus_bounds_GPa": [22.8, 27.0], "universal_anisotropy_index": 0.96, "bulk_over_shear_modulus": 2.55, "young_moduli_along_x_y_z_GPa": [45.4, 54.3, 83.0], "linear_compressibilities_along_x_y_z_per_TPa": [6.64, 6.31, 3.21], "longitudinal_sound_speed_km_per_s": 4.09, "transverse_sound_speed_km_per_s": 2.07, "mean_sound_speed_km_per_s": 2.32, "debye_temperature_K": 256, "minimum_lattice_thermal_conductivity_W_per_m_K": 0.63}, "ground_state": {"method": "r²SCAN", "program": "dft", "energy_above_hull_meV_per_atom": 57, "magnetic_order": "none"}, "notes_on_the_results": {"notes": ["The remaining notes are on the crystal's structure and ground state.", "Learned potentials relaxed some other structures of this formula and put them higher, and DFT didn't calculate them, so one may still be lower."]}, "run_times": {"this_property": ["r²SCAN relaxation in a fixed cell for the elastic constants, 9 runs (28 atoms, 36 k-points): from 14 s (1 step) to 54 s (5 steps) on 16 vCPUs, summing to 5.4 min."]}}